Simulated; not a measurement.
{"formula": "TiMo2Al", "space_group": "F-43m", "property": "plasma frequency and Fermi velocity", "method": {"name": "r²SCAN", "program": "The DFT code and BoltzTraP2 26.3.1", "known_error": "In our tests on 28 metals, its plasma frequencies missed the measured ones by 13% in the median and were mostly too high, most of all in the magnets Fe and FeSn, at 1.7 and 2.6 times the measured."}, "notes": ["BoltzTraP2 interpolated the bands from 120 irreducible k-points. The sums over the Fermi surface are at 300 K, without spin–orbit coupling. The plasma frequency is Drude's, unscreened. All electrons are taken to have one mean free path λ, which isn't calculated. Correlations that make electrons heavier are left out."], "structure": {"cell": {"a": 6.283}, "sites": [["Ti", "4a", 0, 0, 0], ["Mo", "4b", 0.5, 0.5, 0.5], ["Mo", "4c", 0.25, 0.25, 0.25], ["Al", "4d", 0.75, 0.75, 0.75]], "relaxed_in": "r²SCAN", "starting_structure": "a calculated one from the Open Quantum Materials Database"}, "values": {"plasma_frequency_eV": 3.76, "rms_fermi_velocity_1e5_m_per_s": 3.03, "resistivity_times_mean_free_path_1e-16_ohm_m2": 11.7}, "ground_state": {"method": "r²SCAN", "program": "dft", "energy_above_hull_meV_per_atom": 92, "magnetic_order": "none"}, "notes_on_the_results": {"notes": ["On their own k-mesh, these sums have 0.91 states per eV and atom at the Fermi level."]}, "run_times": {"this_property": ["r²SCAN single point with band energies, 3 runs (4 atoms, 9×9×9 k-mesh): from 5 s (bands at 56 k-points) to 25 s (bands at 320 k-points) on 4 vCPUs (Intel Xeon), summing to 42 s.", "BoltzTraP2, band interpolation and Boltzmann transport, 2 runs (4 atoms, 3 bands): 4 s (56 irreducible k-points) and 5 s (120 irreducible k-points) on 4 vCPUs (AMD EPYC).", "Together these used 3.4 vCPU-minutes."]}}